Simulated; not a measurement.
{"formula": "Cs2AgP", "space_group": "Cmcm", "property": "refractive index and optical absorption", "method": {"name": "r²SCAN+rVV10 by independent particles, moved to HSE06's gap, without excitons, local fields, phonons or spin–orbit coupling", "program": "dft", "known_error": "In our tests on 54 crystals with direct gaps over 1.2 eV, it missed the refractive index measured below the gap by 3% on average, while Abbe numbers were about a quarter too high, and absorption near the edge was often only half the measured."}, "notes": ["The onsets share the error of HSE06's gap. In our tests on 80 compounds of Cu or Ag, HSE06 missed the measured gap by 0.35 eV on average, and was usually too narrow.", "The remaining notes are on the crystal's structure and ground state.", "The gap in r²SCAN+rVV10 is typically 20 to 30% too narrow, by our tests."], "caution": "Some of these results are doubtful; see the notes after them.", "values": {"refractive_index_at_long_wavelengths": 2.56, "electronic_permittivity": 6.56, "refractive_index_at_589_nm": 3.14, "refractive_index_at_589_nm_by_polarisation": {"along a": 2.57, "along b": 3.39, "along c": 3.41}, "birefringence_at_long_wavelengths": 0.305, "birefringence_at_589_nm": 0.839, "abbe_number": null, "onset_of_direct_absorption_at_1_per_μm_eV": 1.83, "onset_above_band_gap_eV": 0.25, "onset_of_direct_absorption_at_10_per_μm_eV": 2.33, "direct_absorption_at_589_nm_per_μm": 3.2, "efficiency_of_an_ideal_solar_cell_0.5_μm_thick_by_direct_absorption_percent": 24.3}, "structure": {"cell": {"a": 10.896, "b": 7.937, "c": 6.251}, "sites": [["Cs", "8g", 0.1709, 0.3566, 0.25], ["Ag", "4a", 0, 0, 0], ["P", "4c", 0, 0.7638, 0.25]], "relaxed_in": "r²SCAN+rVV10", "starting_structure": "a calculated one, made by putting other elements into a structure from the Materials Project or the Crystallography Open Database and relaxing it with the learned potential PET-OMat"}, "ground_state": {"method": "r²SCAN+rVV10", "program": "dft", "energy_above_hull_meV_per_atom": 0, "magnetic_order": "none"}, "notes_on_the_results": {"notes": ["Every transition is moved up by 0.41 eV, which makes the least direct gap 1.58 eV, as in HSE06. That is also its band gap.", "The transition across r²SCAN+rVV10's least direct gap, at Γ, is weak: its Kane energy 2|p|²/m is 0.33 eV, as a mean over polarisations (0.99 along a, 0.00 along b and 0.00 along c). The first transition at that point whose mean Kane energy is 1 eV or more lies 0.62 eV higher.", "Some polarisation reaches 1 per μm at 1.61 eV, and at 2.18 eV all of them do, a spread of 0.57 eV. By axis, it is first reached at 1.61 eV along a, 1.82 eV along b and 2.18 eV along c.", "Up to 9 eV, the mean ε₂, smoothed by 0.1 eV, has a peak of 9.4 at 3.5 eV.", "Light of 589 nm lies above the direct gap, so the index there is the real part of a complex one, which we haven't tested and which can change fast with the wavelength. The mean index rises by 0.3389 from 656 to 486 nm, for an Abbe number of 6.3, which doesn't count, since the crystal absorbs at or near those wavelengths.", "Sunlight (AM1.5G) offers 26.3 mA/cm² above the band gap of 1.58 eV, of which a film 500 nm thick on a mirror, with no reflection at its front, absorbs 20.7. With only the radiative loss of a perfect absorber with that gap, a film's efficiency would be 24.3%."]}, "run_times": {"this_property": ["HSE06 single point with band energies (8 atoms, 64 k-points, bands at 1 k-point): 30 s on 16 vCPUs (Intel Xeon).", "r²SCAN+rVV10 single point with independent-particle optics (8 atoms, 72 k-points, 36-point k-mesh for the optics, 89 bands, k·p interpolation between the k-points): 59 s on 4 vCPUs (Intel Xeon).", "r²SCAN+rVV10 single point with independent-particle optics (8 atoms, 72 k-points, 1 k-point for the optics, 14 empty bands): 31 s on 4 vCPUs (Intel Xeon).", "Together these used 14 vCPU-minutes."]}}